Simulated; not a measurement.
{"formula": "C30H24MnN4O8", "space_group": "P-1", "property": "band gap", "method": {"name": "HSE06, without phonons or spin–orbit coupling", "program": "dft", "known_error": "In our tests on eight chalcogenides of divalent manganese, HSE06 missed the measured gap by 0.3 eV on average, and was about 1 eV too narrow in the one oxide."}, "notes": ["The least direct gap is taken within one spin.", "Excitations within a partly filled d shell can absorb light far below this gap.", "Coordinates of k are in the reciprocal axes of the conventional cell.", "The remaining notes are on the crystal's structure and ground state.", "r²SCAN+rVV10 can choose the wrong magnetic order, or give one to a crystal that really has none."], "caution": "The crystal's structure or ground state is in some doubt; see the notes after the results.", "structure": {"cell": {"a": 8.346, "b": 9.585, "c": 9.482, "alpha": 105.57, "beta": 103.68, "gamma": 109.32}, "sites": [["N", "2i", 0.0108, 0.816, 0.8056], ["N", "2i", 0.1848, 0.9235, 0.4687], ["H", "2i", 0.0654, 0.7341, 0.1712], ["H", "2i", 0.0669, 0.9209, 0.4016], ["H", "2i", 0.1683, 0.158, 0.3652], ["H", "2i", 0.1866, 0.1765, 0.8526], ["H", "2i", 0.1869, 0.3747, 0.5834], ["H", "2i", 0.1963, 0.5548, 0.7538], ["H", "2i", 0.192, 0.7727, 0.9575], ["H", "2i", 0.1742, 0.5304, 0.0667], ["H", "2i", 0.2851, 0.237, 0.0362], ["H", "2i", 0.412, 0.493, 0.2445], ["H", "2i", 0.4474, 0.085, 0.8487], ["H", "2i", 0.4602, 0.3438, 0.4723], ["Mn", "1a", 0, 0, 0], ["C", "2i", 0.0019, 0.5654, 0.5636], ["C", "2i", 0.0916, 0.2266, 0.3438], ["C", "2i", 0.101, 0.3495, 0.4663], ["C", "2i", 0.1093, 0.6113, 0.7198], ["C", "2i", 0.1094, 0.735, 0.8355], ["C", "2i", 0.1701, 0.7172, 0.248], ["C", "2i", 0.2322, 0.6051, 0.1906], ["C", "2i", 0.2491, 0.0207, 0.6229], ["C", "2i", 0.2453, 0.8121, 0.4082], ["C", "2i", 0.3671, 0.5835, 0.2907], ["C", "2i", 0.382, 0.7928, 0.511], ["C", "2i", 0.3935, 0.0066, 0.7263], ["C", "2i", 0.4055, 0.1272, 0.2118], ["C", "2i", 0.4395, 0.6755, 0.4488], ["C", "2i", 0.454, 0.8941, 0.6736], ["O", "2i", 0.167, 0.204, 0.9533], ["O", "2i", 0.1783, 0.1139, 0.6663], ["O", "2i", 0.2459, 0.0177, 0.1559], ["O", "2i", 0.4584, 0.2503, 0.1819]], "relaxed_in": "r²SCAN+rVV10", "starting_structure": "a measured one from the Crystallography Open Database"}, "values": {"band_gap_eV": 2.51, "gap_type": "between opposite spins", "valence_top_at": "zone-boundary point k = (0.5, 0, −0.5)", "conduction_bottom_at": "zone-boundary point k = (0.5, 0, −0.5)", "least_direct_gap_eV": 2.58, "least_direct_gap_at": "zone-boundary point k = (0.5, 0, 0)"}, "ground_state": {"method": "r²SCAN+rVV10", "program": "dft", "energy_above_hull_meV_per_atom": 171, "band_gap_eV": 0.94, "magnetic_order": "ferromagnetic", "kind_of_order_is_decided_in_this_method": false}, "notes_on_the_results": {"notes": ["The valence top is in the majority spin, and the conduction bottom in the other.", "The remaining notes are on the crystal's structure and ground state.", "Its volume ends 5% smaller than in the measured structure from which it began. The calculation leaves out thermal and zero-point expansion.", "The magnetic order is undecided, since the lowest states are too close to rank with confidence. The spins lie 8.3 Å or more apart and hardly couple, so they would be paramagnetic at all but the lowest temperatures."]}, "run_times": {"this_property": ["HSE06 single point with band energies (67 atoms, 18 k-points, bands at 9 k-points, spin-polarised): 1.8 min on 32 vCPUs (AMD EPYC)."]}}